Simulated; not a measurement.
{"material": "amorphous SiO₂/largely crystalline HfO₂ with an oxide layer of 75% Nd and 25% Mo", "family": "dipole layers between amorphous silica and largely crystalline hafnia", "design": {"dopant": "Nd", "codopant": "Mo", "share": 25}, "added_cations_1e14_per_cm2": {"Mo": 1.81, "Nd": 5.44}, "method": "Learned potentials made this structure. NEP89 quenched the two films, and PET-MAD relaxed them, and then, with every mass set to 25 u, melted the middle of the stack at 5000 K, held it at 3200 K for 4.5 ps, cooled it to 1400 K in 9 ps and then to 100 K, and relaxed it. r²SCAN in our DFT code at 500 eV (PAW, Γ point, dipole correction) then relaxed it for up to 12 steps, towards 0.12 eV/Å. Atoms tagged 0 stayed where the potentials put them, and those tagged 2 moved as one body. The undoped stacks' and crystalline oxides' values were calculated beforehand in our DFT code, with the same PAW files. A threshold shift is the vacuum step of a blank, which is the same stack with a layer of HfO₂, less this stack's. The learned potential is poor for open 4f shells, so it melted La in place of Nd, and only the DFT relaxation tells the two apart. There Nd is trivalent, with its 4f electrons held in the core, so their levels are left out of the gap.", "check_against_measurements": "This method missed its check: for six elements, differences between mean shifts were 0.32 V off, where 0.25 was allowed and predicting no change gives 0.44. That supports a large change's direction, and not its size. The other quantities are unchecked. No measured shift was compared for Mo. No measured shift was compared for Nd.", "limits": "There is no silicon channel, gate metal or fixed charge, and the layer was put at the interface by hand. The potentials have no explicit long-range electrostatics. PET-MAD's energies favour large dipoles more than r²SCAN's do, so it probably exaggerates differences between layers. The slab's free faces can set its gap. The melt's height is fixed by an assumed volume for each oxide, which the added thickness mostly repeats.", "note": "This is one small glass. Its step scatters from glass to glass by 0.6 to 1.2 V, depending on the layer, so only the mean of many is a prediction. A state's shares are as our DFT code divides it among the atoms, and another division would give other shares.", "caution": "Some of these results are doubtful; see the notes after them.", "zero_of_the_shifts": "The blank only adds HfO₂ to HfO₂, which should shift nothing, yet its vacuum step lies 0.26 ± 0.05 V from that of the stack with no layer, for an unknown cause. So the zero of these shifts is unsure by about that much, and those from the blank were mostly more negative than the measured ones.", "threshold_shift_of_all_cells_V": {"mean": -0.444, "standard_error": 0.076, "cells": 126, "mean_from_the_stack_with_no_layer": -0.181}, "r2SCAN": {"vacuum_step_hafnia_less_silica_eV": -1.244, "slab_gap_eV": 2.839, "highest_filled_state_shares": {"O": 0.92, "Si": 0.03, "Hf": 0.0, "Mo": 0.0, "Nd": 0.04}, "lowest_empty_state_shares": {"O": 0.4, "Si": 0.0, "Hf": 0.02, "Mo": 0.56, "Nd": 0.02}, "threshold_shift_V": -0.051, "largest_force_left_eV_per_angstrom": 0.119, "dopants": {"Mo": {"effective_coordination_number": 4.09, "oxygen_bond_angstrom": 1.793, "share_of_its_oxygens_on_Si": 0.11, "share_of_its_oxygens_on_Hf": 0.56}, "Nd": {"effective_coordination_number": 5.71, "oxygen_bond_angstrom": 2.391, "share_of_its_oxygens_on_Si": 0.38, "share_of_its_oxygens_on_Hf": 0.62}}, "Si_O_Si_bridges": 43, "oxygens_on_one_Si": 10, "O_O_bonds": 0}, "structure_from_the_learned_potentials": {"cell_angstrom": [10.5, 10.5, 30.0], "elements": "O O Si O O O O Si O O O Si O O O Si O Si Si O O O O O O O Si O Si Si O O O Si O O Si O Si O Si O O O O Si O O Si O Si O O O O Si O O Si O O Si Si O O Si Si O Si Si O O O O Hf O O O O O O O O O Hf Hf O Hf Hf O O Hf O Hf O O O Hf O Hf Hf O O O O O O Hf Hf O O O Hf Hf O O Hf O Hf O O Hf O O O Hf O O O O Hf Hf O Hf O O O Hf O O O O Hf Hf O O O O O Mo O Nd O O Nd Mo O O O Nd O O Nd Nd Nd O O", "tags": "10001001100001100100101100100110101011111001100111110011100001001111001122121112221222121112211211212121222122111212121122221221111222112111212111111111111111111111111", "positions_angstrom": [[2.389, 8.105, 11.753], [10.329, 9.98, 5.569], [3.38, 1.358, 6.272], [6.757, 5.049, 8.466], [0.88, 9.273, 9.93], [6.169, 8.656, 5.769], [4.841, 9.188, 7.952], [5.212, 5.322, 12.367], [7.392, 8.1, 15.576], [3.032, 5.545, 5.344], [8.821, 7.913, 5.645], [7.364, 7.682, 6.313], [7.902, 3.769, 6.497], [3.695, 0.248, 16.819], [9.654, 5.023, 16.059], [0.332, 0.782, 6.388], [10.494, 8.426, 7.678], [4.1, 2.142, 9.297], [10.331, 9.633, 8.767], [9.469, 2.91, 8.494], [0.852, 4.564, 9.267], [4.723, 3.605, 9.094], [1.72, 9.626, 15.404], [5.247, 1.034, 9.563], [10.488, 4.592, 6.789], [1.016, 7.548, 5.379], [10.322, 3.4, 9.804], [3.54, 8.05, 6.007], [9.413, 3.357, 6.933], [3.667, 7.682, 12.662], [8.33, 1.651, 12.081], [0.295, 0.471, 7.991], [3.134, 2.227, 10.597], [10.304, 8.426, 6.047], [5.303, 5.416, 10.759], [1.853, 0.997, 5.952], [2.168, 9.441, 10.856], [7.534, 7.468, 10.689], [6.65, 7.813, 12.036], [1.442, 4.488, 14.494], [1.841, 1.808, 11.499], [9.912, 2.078, 6.065], [6.963, 6.157, 6.009], [9.37, 3.974, 10.961], [0.614, 2.169, 10.503], [3.625, 4.202, 6.11], [1.872, 6.428, 7.51], [7.755, 3.173, 16.678], [7.582, 8.498, 9.398], [3.539, 9.643, 10.049], [5.999, 4.364, 9.734], [1.901, 0.219, 11.797], [3.558, 1.579, 7.879], [3.666, 2.724, 5.421], [6.9, 3.45, 10.7], [4.954, 9.959, 9.361], [6.324, 9.361, 9.923], [4.324, 0.111, 5.806], [2.386, 6.914, 6.026], [5.187, 4.408, 6.478], [7.48, 7.823, 7.912], [8.389, 8.498, 14.343], [4.714, 9.126, 6.35], [2.556, 3.998, 7.334], [7.456, 8.814, 13.011], [1.181, 2.865, 14.483], [8.149, 3.208, 11.751], [10.27, 2.221, 14.852], [6.7, 4.818, 6.855], [1.29, 4.928, 7.746], [5.061, 8.252, 12.026], [8.845, 9.518, 9.383], [6.424, 5.734, 24.591], [1.174, 8.488, 22.831], [6.594, 9.173, 17.167], [1.165, 5.76, 22.639], [5.642, 10.472, 18.628], [8.402, 5.563, 18.365], [7.974, 3.216, 19.333], [4.678, 8.49, 22.819], [4.676, 0.515, 22.634], [6.424, 0.484, 24.587], [2.298, 2.405, 15.655], [2.921, 5.735, 24.585], [9.926, 9.608, 23.128], [8.172, 1.771, 24.224], [2.92, 4.191, 20.968], [8.173, 7.02, 24.221], [1.298, 0.036, 20.173], [3.028, 9.693, 20.976], [9.911, 9.78, 20.982], [4.674, 1.773, 24.218], [4.672, 3.238, 22.829], [4.731, 0.331, 20.419], [6.316, 4.676, 21.008], [9.924, 8.173, 24.656], [8.384, 9.001, 18.192], [6.683, 1.751, 18.225], [6.422, 8.175, 24.643], [4.388, 3.596, 19.642], [4.673, 7.025, 24.213], [9.702, 4.158, 21.012], [6.421, 2.925, 24.652], [5.686, 2.094, 20.239], [1.17, 3.236, 22.828], [9.921, 5.731, 24.591], [8.18, 8.485, 22.831], [1.531, 7.121, 18.337], [9.919, 4.355, 23.121], [9.92, 2.923, 24.649], [4.948, 5.287, 18.862], [8.054, 0.718, 19.58], [8.072, 5.284, 20.405], [2.92, 4.356, 23.121], [7.71, 7.206, 20.421], [2.927, 8.174, 24.642], [4.586, 6.675, 17.386], [9.927, 0.482, 24.6], [2.733, 1.817, 17.614], [0.723, 5.714, 19.404], [2.921, 2.924, 24.648], [2.927, 9.607, 23.117], [8.179, 0.509, 22.643], [4.675, 5.76, 22.636], [0.24, 1.907, 20.436], [1.172, 1.771, 24.22], [2.928, 0.483, 24.585], [4.844, 2.62, 17.779], [6.002, 7.717, 18.402], [0.959, 8.907, 19.032], [8.181, 9.15, 20.144], [6.424, 4.356, 23.123], [8.17, 3.232, 22.828], [1.17, 7.022, 24.22], [2.702, 6.248, 16.638], [3.393, 7.408, 18.981], [8.171, 5.759, 22.639], [1.146, 3.898, 20.007], [3.124, 1.394, 19.706], [6.298, 9.478, 21.01], [1.169, 0.513, 22.639], [9.246, 7.147, 14.069], [6.43, 9.608, 23.117], [8.818, 2.047, 20.797], [5.483, 5.526, 15.975], [5.273, 4.08, 13.352], [0.32, 7.605, 16.775], [3.782, 6.045, 12.736], [7.213, 0.582, 16.63], [9.068, 4.165, 17.474], [4.768, 8.499, 16.246], [8.198, 1.499, 14.315], [3.256, 8.003, 14.175], [1.757, 2.476, 12.971], [1.0, 6.789, 14.834], [3.512, 9.668, 15.374], [6.469, 6.35, 12.813], [10.448, 3.35, 18.17], [1.132, 0.803, 18.184], [5.124, 7.097, 20.562], [9.207, 9.827, 14.716], [8.028, 3.865, 13.248], [7.539, 5.468, 14.796], [3.787, 4.289, 15.134], [10.284, 9.848, 16.938], [4.197, 0.122, 14.145], [2.549, 3.647, 18.514]]}, "structure_after_r2SCAN": {"cell_angstrom": [10.5, 10.5, 30.0], "elements": "O O Si O O O O Si O O O Si O O O Si O Si Si O O O O O O O Si O Si Si O O O Si O O Si O Si O Si O O O O Si O O Si O Si O O O O Si O O Si O O Si Si O O Si Si O Si Si O O O O Hf O O O O O O O O O Hf Hf O Hf Hf O O Hf O Hf O O O Hf O Hf Hf O O O O O O Hf Hf O O O Hf Hf O O Hf O Hf O O Hf O O O Hf O O O O Hf Hf O Hf O O O Hf O O O O Hf Hf O O O O O Mo O Nd O O Nd Mo O O O Nd O O Nd Nd Nd O O", "tags": "10001001100001100100101100100110101011111001100111110011100001001111001122121112221222121112211211212121222122111212121122221221111222112111212111111111111111111111111", "positions_angstrom": [[2.478, 8.123, 11.703], [10.329, 9.98, 5.569], [3.38, 1.358, 6.272], [6.757, 5.049, 8.466], [0.884, 9.249, 9.921], [6.169, 8.656, 5.769], [4.841, 9.188, 7.952], [5.29, 5.424, 12.347], [7.74, 8.267, 15.352], [3.032, 5.545, 5.344], [8.821, 7.913, 5.645], [7.364, 7.682, 6.313], [7.902, 3.769, 6.497], [4.313, 0.651, 16.418], [10.016, 5.359, 15.711], [0.332, 0.782, 6.388], [10.494, 8.426, 7.678], [4.134, 2.131, 9.28], [10.331, 9.633, 8.767], [9.469, 2.91, 8.494], [0.87, 4.571, 9.262], [4.723, 3.605, 9.094], [2.101, 10.256, 15.193], [5.309, 1.045, 9.512], [10.488, 4.592, 6.789], [1.016, 7.548, 5.379], [10.33, 3.419, 9.788], [3.54, 8.05, 6.007], [9.413, 3.357, 6.933], [3.785, 7.828, 12.63], [8.401, 1.779, 12.057], [0.295, 0.471, 7.991], [3.158, 2.182, 10.552], [10.304, 8.426, 6.047], [5.273, 5.498, 10.73], [1.853, 0.997, 5.952], [2.178, 9.465, 10.829], [7.606, 7.468, 10.622], [6.758, 7.903, 11.962], [1.78, 4.674, 14.32], [1.858, 1.816, 11.444], [9.912, 2.078, 6.065], [6.963, 6.157, 6.009], [9.385, 4.068, 10.903], [0.615, 2.184, 10.474], [3.625, 4.202, 6.11], [1.872, 6.428, 7.51], [8.114, 3.525, 16.359], [7.606, 8.518, 9.369], [3.545, 9.716, 10.028], [5.971, 4.411, 9.737], [1.874, 0.23, 11.777], [3.558, 1.579, 7.879], [3.666, 2.724, 5.421], [6.89, 3.549, 10.728], [4.976, 9.975, 9.35], [6.339, 9.353, 9.909], [4.324, 0.111, 5.806], [2.386, 6.914, 6.026], [5.187, 4.408, 6.478], [7.48, 7.823, 7.912], [8.687, 8.717, 14.093], [4.714, 9.126, 6.35], [2.556, 3.998, 7.334], [7.639, 8.929, 12.832], [1.495, 3.067, 14.38], [8.177, 3.32, 11.724], [10.61, 2.489, 14.935], [6.7, 4.818, 6.855], [1.29, 4.928, 7.746], [5.175, 8.367, 11.995], [8.837, 9.569, 9.348], [6.886, 6.043, 24.239], [1.636, 8.797, 22.478], [6.957, 9.503, 16.837], [1.628, 6.069, 22.287], [6.071, 10.808, 18.313], [8.877, 5.884, 18.038], [8.421, 3.537, 18.968], [5.14, 8.798, 22.467], [5.139, 0.823, 22.282], [6.887, 0.792, 24.234], [2.701, 2.641, 15.438], [3.384, 6.044, 24.233], [10.389, 9.916, 22.776], [8.634, 2.08, 23.871], [3.35, 4.484, 20.626], [8.635, 7.328, 23.869], [1.73, 0.323, 19.842], [3.482, 9.979, 20.639], [10.342, 10.073, 20.638], [5.136, 2.081, 23.865], [5.135, 3.547, 22.476], [5.175, 0.652, 20.096], [6.783, 4.99, 20.66], [10.386, 8.481, 24.303], [8.787, 9.358, 17.831], [7.093, 2.101, 17.905], [6.884, 8.484, 24.29], [4.83, 3.955, 19.308], [5.136, 7.333, 23.86], [10.146, 4.473, 20.666], [6.884, 3.234, 24.3], [6.113, 2.428, 19.9], [1.632, 3.544, 22.476], [10.383, 6.039, 24.239], [8.642, 8.793, 22.478], [1.956, 7.432, 18.014], [10.381, 4.663, 22.769], [10.383, 3.232, 24.296], [5.351, 5.676, 18.599], [8.461, 1.046, 19.263], [8.517, 5.622, 20.063], [3.383, 4.665, 22.769], [8.092, 7.532, 20.07], [3.389, 8.483, 24.29], [4.973, 7.052, 17.074], [10.389, 0.791, 24.248], [3.186, 2.034, 17.343], [1.169, 6.021, 19.09], [3.384, 3.233, 24.296], [3.389, 9.916, 22.765], [8.642, 0.818, 22.291], [5.137, 6.068, 22.283], [0.659, 2.205, 20.102], [1.634, 2.08, 23.868], [3.39, 0.792, 24.232], [5.282, 3.001, 17.455], [6.39, 8.095, 18.102], [1.341, 9.204, 18.706], [8.61, 9.471, 19.779], [6.886, 4.665, 22.77], [8.632, 3.54, 22.476], [1.633, 7.33, 23.867], [3.098, 6.48, 16.39], [3.797, 7.768, 18.681], [8.633, 6.068, 22.287], [1.578, 4.202, 19.66], [3.545, 1.664, 19.396], [6.73, 9.777, 20.664], [1.632, 0.822, 22.287], [9.572, 7.391, 13.785], [6.893, 9.916, 22.765], [9.248, 2.376, 20.45], [5.864, 5.82, 15.772], [5.314, 4.156, 13.28], [0.796, 7.942, 16.416], [3.918, 6.21, 12.824], [7.572, 0.917, 16.302], [9.488, 4.465, 17.145], [5.128, 8.815, 15.904], [8.574, 1.806, 14.288], [3.318, 8.282, 14.091], [1.822, 2.563, 12.86], [1.233, 6.881, 14.534], [3.85, 10.035, 15.052], [6.577, 6.441, 12.743], [10.881, 3.677, 17.843], [1.558, 1.067, 17.87], [5.566, 7.448, 20.222], [9.472, 10.066, 14.483], [8.138, 4.017, 13.209], [7.844, 5.752, 14.644], [4.059, 4.56, 15.144], [10.708, 10.115, 16.629], [4.486, 0.304, 13.68], [2.987, 3.912, 18.174]]}, "notes_on_the_results": {"known_limit": "Where our DFT code holds a lanthanide's 4f shell in the core, it uses pslibrary's PAW files with an added f projector. That projector was set by agreement with VASP, so a repeat in VASP isn't wholly independent. "}, "run_times": ["melt and quench of 2 cells with the learned potential PET-MAD, 64 runs (167 atoms): 3,159 to 6,174 s each on 4 vCPUs (AMD EPYC).", "r²SCAN relaxation in our DFT code, 128 runs (167 atoms): 173 to 892 s each on 16 vCPUs (AMD EPYC, Intel Xeon).", "HSE06 single point in our DFT code, 4 runs (167 atoms): 528 to 905 s each on 16 vCPUs (AMD EPYC)."]}